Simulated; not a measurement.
{"formula": "KAg5F8", "space_group": "P1", "property": "band gap", "method": {"name": "HSE06, without phonons or spin–orbit coupling", "program": "dft", "known_error": "We have no test on such magnets, and in our tests on 44 magnetic insulators of 3d metals HSE06 missed the measured gap by 0.7 eV on average."}, "notes": ["Whether the gap is direct is judged in the zone of the magnetic cell, which is twice as large as the crystal's primitive cell and folds its bands.", "The remaining notes are on the crystal's structure and ground state.", "r²SCAN can choose the wrong magnetic order, or give one to a crystal that really has none."], "caution": "The crystal's structure or ground state is in some doubt; see the notes after the results.", "structure": {"cell": {"a": 3.425, "b": 6.801, "c": 9.498, "alpha": 78, "beta": 79.03, "gamma": 86.04}, "sites": [["K", "1a", 0, 0, 0], ["Ag", "1a", 0.1117, 0.3543, 0.6743], ["Ag", "1a", 0.1083, 0.829, 0.6307], ["Ag", "1a", 0.4828, 0.5, 1.002], ["Ag", "1a", 0.72, 0.1847, 0.3735], ["Ag", "1a", 0.7791, 0.6716, 0.3315], ["F", "1a", 0.1353, 0.6945, 0.8659], ["F", "1a", 0.1614, 0.9478, 0.3637], ["F", "1a", 0.262, 0.4073, 0.3938], ["F", "1a", 0.4606, 0.7278, 0.1281], ["F", "1a", 0.5276, 0.2755, 0.8711], ["F", "1a", 0.6394, 0.6008, 0.5891], ["F", "1a", 0.6273, 0.0941, 0.6073], ["F", "1a", 0.8236, 0.2961, 0.1426]], "relaxed_in": "r²SCAN", "starting_structure": "a calculated one from the Alexandria database"}, "values": {"band_gap_eV": 1.11, "gap_type": "indirect", "least_direct_gap_eV": 1.17, "sizes_of_the_largest_moments_within_atomic_spheres_μB": {"Ag": 0.57, "F": 0.12}}, "ground_state": {"method": "r²SCAN", "program": "dft", "energy_above_hull_meV_per_atom": 28, "band_gap_eV": 0.24, "magnetic_order": "antiferromagnetic"}, "notes_on_the_results": {"notes": ["The remaining notes are on the crystal's structure and ground state.", "The crystal's relaxation moved far from the starting structure."]}, "run_times": {"this_property": ["HSE06 single point with band energies, 2 runs (28 atoms, 18 k-points, spin-polarised): 2.3 min (bands at 8 k-points) and 3.6 min (bands at 7 k-points) on 16 vCPUs (Intel Xeon)."]}}